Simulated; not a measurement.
{"molecule": "GeH3Br", "what": "The cross section and rate for the ionisation of bromogermane by electrons, with its polarisability, in the gas", "formula": "H3BrGe", "about": "Each species is calculated as one molecule in vacuum, in its lowest form found. Molecules are chosen to fill series, and some have never been made.", "series": ["The ions of MH3Br, in the gas", "The ions of GeBrX3, in the gas", "The ions of GeH3X, in the gas", "The ions of GeHₙBr, in the gas", "The ions of GeH₄₋ₙBrₙ, in the gas"], "method": {"structure": "The lowest form found of the neutral, a singlet, from starts that the learned potential OrbMol-v2 proposed. It was relaxed in ωB97X-D3(BJ), in PySCF.", "cross_section": "The binary-encounter-Bethe (BEB) model of Kim and Rudd (Phys. Rev. A 50, 3954), a formula with no fitted constant, on the binding and kinetic energies of Hartree–Fock orbitals from PySCF 2.15.1. Those are in def2-TZVP. The level with the largest share (94%) of the orbital that ωB97X-D3(BJ)'s ion lacks is moved to ωB97M-V's vertical ionisation energy, as is any that lies above that, and the others keep Hartree–Fock's energies, which are often too deep. The rates depend strongly on those levels, so they're rougher than the peak. It's the total over all the ions that a collision gives, but leaves out excitation followed by autoionisation. Orbitals of like energies are listed together. Atoms beyond Ne have that basis uncontracted, and SBKJC core potentials, after Huo and Kim (Chem. Phys. Lett. 319, 576). Ionisation from those cores is left out.", "on_G₀W₀'s_levels": "The same sum, on ωB97X-D3(BJ)'s orbitals in that basis, with their binding energies from PySCF's G₀W₀ (density-fitted, by analytic continuation), and with no level moved. Each estimates a band of the photoelectron spectrum, without spin–orbit coupling, though beyond about 20 eV a real band often breaks up into satellites. Levels that DFT puts deeper than 40 eV only keep DFT's energies, and are marked so. A level's make-up is Löwdin's, in the free atoms' orbitals.", "dipole_and_polarisability": "ωB97M-V without its VV10 term, in PySCF, with all electrons in x2c-TZVPPall and diffuse functions. The polarisability is the electronic part alone, from the dipole in small static fields."}, "checks_against_measurements": ["On 13 measured peak cross sections of main-group molecules (etchants, CO2 and halides of Si, Ga, Ge and Sn), BEB on Hartree–Fock's levels is off by a mean of 1.54 Å² (20.6%), and it misses the limits that were set beforehand (20% in values, 50% in their differences, and 85% of those with the right sign). Its mean signed error is -9.8%, and its largest is 3.71 Å². Its differences between related molecules are 38% off, and 10 of the 11 that are clearly not zero have the right sign. On those 13, BEB on G₀W₀'s levels is off by 22.7%, and misses the limits too. On 7 more (alcohols, oxides of nitrogen and C2H2), which are too few to judge, the two are off by 12.5% and 20.6%, or 16.1% and 19.5% with a rough value for SiMe4.", "The rates, and the cross sections away from the peak, aren't checked.", "On 240 measured photoelectron bands up to 20 eV, of 50 small closed-shell molecules with no metal (matched in order), G₀W₀ is off by a mean of 0.24 eV (1.6%) and at most 1.0 eV, which passes the limit of 3% that was set beforehand. On 58 measured first bands of closed shells, many with heavy atoms, G₀W₀ is off by a mean of 0.15 eV (1.3%) and at most 0.5 eV, which passes the limit of 3% that was set beforehand. Radicals' aren't checked.", "On 16 measured polarisabilities (of hydrides, halides, three metallocenes and OsO4), ωB97M-V is off by a mean of 0.31 Å³ (3.6%), which passes the limit of 6% that was set beforehand, as do its trends. It had no case like this one, so this counts as unchecked."], "vertical_ionisation_energy_eV": {"ωB97M-V": 10.47, "PBE0-D3(BJ)": 10.41, "r²SCAN-D4": 10.38, "B2GP-PLYP-D3(BJ)": 10.51, "CCSD(T)": 10.57}, "Hartree–Fock_orbitals_[binding_eV,kinetic_eV,electrons]": [[11.1, 18.0, 4, "moved to the ionisation energy"], [12.8, 17.0, 2], [13.8, 13.5, 4], [20.4, 10.1, 2], [27.9, 12.5, 2]], "BEB_cross_section_Å²": {"12 eV": 0.493, "15 eV": 1.82, "20 eV": 4.16, "30 eV": 6.98, "50 eV": 8.73, "70 eV": 8.74, "100 eV": 8.09, "200 eV": 5.96, "500 eV": 3.29, "1000 eV": 1.94}, "its_peak": {"eV": 60, "Å²": 8.83}, "BEB_rate_coefficient_for_Maxwellian_electrons_m³_per_s": {"kT = 2 eV": {"value": 2.7e-16, "with_the_methods'_highest_and_lowest_ionisation_energies": [2.6e-16, 2.9e-16]}, "kT = 3 eV": {"value": 2.3e-15, "with_the_methods'_highest_and_lowest_ionisation_energies": [2.2e-15, 2.4e-15]}, "kT = 5 eV": {"value": 1.5e-14, "with_the_methods'_highest_and_lowest_ionisation_energies": [1.4e-14, 1.5e-14]}, "kT = 10 eV": {"value": 7.1e-14, "with_the_methods'_highest_and_lowest_ionisation_energies": [7e-14, 7.2e-14]}}, "on_G₀W₀'s_levels": {"G₀W₀_levels_[binding_eV,kinetic_eV,electrons,make-up]": [[10.7, 18.2, 4, "88% Br 4p"], [12.5, 17.0, 2, "66% Br 4p, 20% Ge 4p"], [13.3, 13.6, 4, "48% H 1s, 40% Ge 4p"], [19.0, 10.2, 2, "48% Ge 4s, 35% H 1s"], [24.3, 12.6, 2, "84% Br 4s"]], "BEB_cross_section_Å²": {"12 eV": 0.377, "15 eV": 1.84, "20 eV": 4.26, "30 eV": 7.25, "50 eV": 9.05, "70 eV": 9.05, "100 eV": 8.36, "200 eV": 6.14, "500 eV": 3.38, "1000 eV": 2.0}, "its_peak": {"eV": 59, "Å²": 9.15}, "BEB_rate_coefficient_for_Maxwellian_electrons_m³_per_s": {"kT = 2 eV": 2.6e-16, "kT = 3 eV": 2.2e-15, "kT = 5 eV": 1.5e-14, "kT = 10 eV": 7.3e-14}, "agreement": "Its first level, at 10.74 eV, is 1% above ωB97M-V's vertical ionisation energy without its spin–orbit shift. Its peak is 4% above that on Hartree–Fock's levels, and its rate at kT = 3 eV is 2% below theirs."}, "in_ωB97M-V": {"dipole_moment_D": 1.94, "mean_polarisability_Å³": 8.11}, "atoms_in_ωB97X-D3(BJ)_Å": "Ge 0.000 0.000 0.000; H -1.453 -0.472 0.031; H 0.463 0.490 1.371; H 0.229 1.053 -1.083; Br 1.297 -1.819 -0.544", "run_times": ["ωB97X-D3(BJ) relaxations of a neutral species, with its vibrations, and its single points in four functionals and with spin–orbit coupling, and its ions at that structure, its Hartree–Fock orbitals and its dipole in small fields, in PySCF (5 atoms): 95 s on 4 vCPUs (AMD EPYC).", "ωB97X-D3(BJ) single points of a neutral and its cation, with the neutral's Hartree–Fock orbitals and G0W0 levels, in PySCF (5 atoms): 30 s on 4 vCPUs (Intel Xeon)."]}